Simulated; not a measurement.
{"formula": "In2SnTe", "space_group": "I-42d", "property": "Seebeck coefficient against doping and temperature", "of": {"carriers": "electrons"}, "method": {"name": "Boltzmann equation at a constant relaxation time, on HSE06's bands with spin–orbit coupling, as our own script fitted them to its levels and r²SCAN's", "program": "The DFT code and BoltzTraP2 26.3.1", "known_error": "In our tests on five undoped semimetals at 300 K, it had the wrong sign in two, and missed the measured coefficients by 8 to 79 μV/K, while it gave another, Fe₂VAl, a false gap of about 1 eV. In later tests with the DFT code on ScAs and WSi₂, whose bands overlap by over 1 eV, it had the right signs, and missed their small coefficients by up to 7 μV/K. In our tests on 16 doped crystals with gaps under 1 eV in r²SCAN, it missed 66 measured coefficients by 20 μV/K in the median, and nine in ten by under 70."}, "notes": ["BoltzTraP2 interpolated the bands from 143 k-points that symmetry leaves distinct, and misses further points near the edges by about 3 meV.", "The undoped values hang on the gap, and the coefficient above all on the assumption that electrons and holes have the same relaxation time. At 300 K they hold only for a perfect crystal, since a real one's defects can outnumber so few carriers.", "Each mass is that of one parabolic band with as many electrons and the same conductivity or Seebeck coefficient. Those are of the electrons alone, and count the undoped crystal's own among them.", "The values without an axis are for grains of all orientations side by side.", "While one sign of carrier conducts, the coefficient depends on how the relaxation time changes with energy, and not on its length. The second set of values has scattering in proportion to the density of states, which in doped crystals missed measurements by more, nearly always falling short, and sometimes had the wrong sign.", "Doping only moves the Fermi level in the static crystal's bands, which is crude at 10²¹ per cm³. Phonon drag and polarons are left out, and whether the crystal can be so doped or so heated isn't calculated.", "The remaining notes are on the crystal's structure and ground state.", "With spin–orbit coupling a gap in r²SCAN+rVV10 is usually too narrow, so it needn't be nearer the real one than the gap without."], "caution": "Some of these results are doubtful; see the notes after them.", "values": {"net_doping_per_cm3": [1e+18, 1e+19, 1e+20, 1e+21], "seebeck_coefficient_microvolt_per_K": {"300 K": [-81, -31, null, null], "600 K": [-138, -64, null, null], "900 K": [-121, -104, null, null]}, "seebeck_coefficient_with_scattering_by_density_of_states_microvolt_per_K": {"300 K": [-21, 3, null, null], "600 K": [-61, 1, null, null], "900 K": [-64, -8, null, null]}, "seebeck_coefficient_by_axis_microvolt_per_K": {"a": {"300 K": [-81, -31, null, null], "600 K": [-138, -65, null, null], "900 K": [-122, -105, null, null]}, "c": {"300 K": [-81, -31, null, null], "600 K": [-137, -64, null, null], "900 K": [-119, -102, null, null]}}, "conductivity_over_relaxation_time_1e18_per_ohm_m_s": {"300 K": [0.72, 3.7, null, null], "600 K": [0.71, 3.6, null, null], "900 K": [1.2, 3.3, null, null]}, "conductivity_over_relaxation_time_by_axis_1e18_per_ohm_m_s": {"a": {"300 K": [0.71, 3.7, null, null], "600 K": [0.69, 3.5, null, null], "900 K": [1.1, 3.3, null, null]}, "c": {"300 K": [0.75, 3.8, null, null], "600 K": [0.73, 3.7, null, null], "900 K": [1.2, 3.4, null, null]}}, "undoped_seebeck_coefficient_microvolt_per_K": {"300 K": -256, "600 K": -140, "900 K": -109}, "undoped_seebeck_coefficient_with_scattering_by_density_of_states_microvolt_per_K": {"300 K": -251, "600 K": -112, "900 K": -77}, "undoped_seebeck_coefficient_by_axis_microvolt_per_K": {"a": {"300 K": -256, "600 K": -140, "900 K": -110}, "c": {"300 K": -257, "600 K": -139, "900 K": -106}}, "undoped_conductivity_over_relaxation_time_1e18_per_ohm_m_s": {"300 K": 0.028, "600 K": 0.35, "900 K": 1.0}, "undoped_conductivity_over_relaxation_time_by_axis_1e18_per_ohm_m_s": {"a": {"300 K": 0.028, "600 K": 0.35, "900 K": 0.98}, "c": {"300 K": 0.029, "600 K": 0.37, "900 K": 1.0}}, "undoped_carriers_of_each_sign_per_cm3": {"300 K": 2.5e+16, "600 K": 4.7e+17, "900 K": 1.9e+18}, "fermi_level_above_the_conduction_band_bottom_eV": {"300 K": [0.13, 0.37, null, null], "600 K": [0.11, 0.36, null, null], "900 K": [0.13, 0.33, null, null]}, "conductivity_mass_in_electron_masses": {"300 K": [0.039, 0.076, null, null], "600 K": [0.046, 0.079, null, null], "900 K": [0.06, 0.086, null, null]}, "seebeck_mass_in_electron_masses": {"300 K": [0.028, 0.048, null, null], "600 K": [0.032, 0.051, null, null], "900 K": [0.041, 0.06, null, null]}, "highest_power_factor_over_relaxation_time_1e10_W_per_m_K2_s": {"300 K": 0.49, "600 K": 1.8, "900 K": 6.3}, "doping_at_that_power_factor_per_cm3": {"300 K": 3e+17, "600 K": 2e+19, "900 K": 3e+19}, "seebeck_coefficient_at_that_power_factor_microvolt_per_K": {"300 K": -127, "600 K": -54, "900 K": -97}, "with_a_coefficient_of_at_least_100_microvolt_per_K": {"highest_power_factor_over_relaxation_time_1e10_W_per_m_K2_s": {"600 K": 1.5, "900 K": 3.9}, "doping_at_that_power_factor_per_cm3": {"600 K": 3e+18, "900 K": 1e+19}, "seebeck_coefficient_at_that_power_factor_microvolt_per_K": {"600 K": -101, "900 K": -100}}, "gap_of_these_bands_eV": 0.19}, "structure": {"cell": {"a": 6.566, "c": 13.315}, "sites": [["In", "8d", 0.2298, 0.25, 0.125], ["Sn", "4a", 0, 0, 0], ["Te", "4b", 0, 0, 0.5]], "relaxed_in": "r²SCAN+rVV10", "starting_structure": "a calculated one from the Alexandria database"}, "ground_state": {"method": "r²SCAN+rVV10", "program": "dft", "energy_above_hull_meV_per_atom": 21, "magnetic_order": "none"}, "notes_on_the_results": {"notes": ["The bands are r²SCAN's, corrected by a fit to HSE06's own levels at 59 k-points. Near the edges the fit misses a point that is left out of it by about 25 meV, on average.", "The bands have a gap of 0.19 eV, against next to no gap or overlap in r²SCAN with spin–orbit coupling.", "Within 0.3 eV of their bottom, the conduction bands have minima at Γ (one valley).", "The undoped crystal's own electrons and holes change the coefficient by 10 μV/K or more up to 10¹⁸ per cm³ at 600 K and up to 10¹⁸ at 900 K, and the second set's often at heavier doping and lower temperature too. Those values hang on the gap, and on giving electrons and holes the same relaxation time.", "A null Seebeck coefficient at one doping is where the Fermi level would lie over 0.5 eV beyond the gap, which wasn't calculated.", "The highest power factor is sought among the dopings of 10¹⁷ to 10²¹ per cm³ that give the coefficient the carriers' own sign, and leave the Fermi level within 0.5 eV of the gap. At 600 and 900 K it is still rising at one of those limits. At 600 and 900 K its coefficient is under 100 μV/K in size, so the carriers' own conduction of heat would leave a poor thermoelectric.", "The remaining notes are on the crystal's structure and ground state.", "In r²SCAN+rVV10, a gap as narrow as this crystal's is often half the real one, or less."]}, "run_times": {"this_property": ["r²SCAN single point, 2 runs (8 atoms): 11 s (32 k-points) and 16 s (147 k-points) on 4 vCPUs (AMD EPYC).", "r²SCAN single point with band energies, 3 runs (8 atoms, 75 k-points): from 10 s (bands at 3 k-points) to 28 s (bands at 61 k-points) on 4 vCPUs (AMD EPYC), summing to 50 s.", "r²SCAN+SOC single point with band energies, 6 runs (8 atoms, 75 k-points): from 14 s (bands at 5 k-points) to 42 s (bands at 69 k-points) on 16 vCPUs (AMD EPYC), summing to 2.8 min.", "Gaussian-process model of a hybrid's correction to the bands, 5 runs: 1 to 2 s each on 4 vCPUs (AMD EPYC), summing to 6 s.", "HSE06+SOC single point with band energies, 4 runs (8 atoms, 16 k-points, light settings): from 3.9 min (bands at 12 k-points) to 6.5 min (bands at 18 k-points) on 16 vCPUs (AMD EPYC), summing to 19 min.", "BoltzTraP2, band interpolation and Boltzmann transport (8 atoms, 12 bands, 143 irreducible k-points): 9 s on 4 vCPUs (AMD EPYC).", "BoltzTraP2, band interpolation and search for valleys (8 atoms, 12 bands, 143 irreducible k-points): 7 s on 4 vCPUs (AMD EPYC).", "Together these used 5.9 vCPU-hours."]}}